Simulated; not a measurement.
{"formula": "BaPt2S3", "space_group": "P4_12_12", "property": "point defect", "of": {"defect": "S vacancy", "site": ["S", "8b", 0.165, 0.256, 0.7461]}, "method": {"name": "DD-RSH-CAM supercell at one k-point, with the atoms held where r²SCAN left them after a search in PBEsol, and corrected for its size", "program": "VASP 6.6.1, with our DFT code for the band gap and the permittivities, and pydefect 0.10.1 for the correction", "known_error": "Seven anion vacancies' levels were 0.2 eV from measured ones on average."}, "notes": ["The remaining notes are on the crystal's structure and ground state.", "The gap in r²SCAN is typically 20 to 30% too narrow, by our tests."], "caution": "Some of these results are doubtful; see the notes after them.", "values": {"host_band_gap_eV": 2.49, "stable_charges": [1, 0], "further_charges_may_be_stable": true, "transition_levels": [{"charges": "+1/0", "above_valence_band_eV": 0.7, "below_conduction_band_eV": 1.79}]}, "structure": {"cell": {"a": 6.815, "c": 12.387}, "sites": [["Ba", "4a", 0.1768, 0.1768, 0], ["Pt", "8b", 0.0062, 0.25, 0.3749], ["S", "4a", 0.7444, 0.7444, 0], ["S", "8b", 0.165, 0.256, 0.7461]], "relaxed_in": "r²SCAN", "starting_structure": "a measured one from the Crystallography Open Database"}, "ground_state": {"method": "r²SCAN", "program": "our DFT code", "energy_above_hull_meV_per_atom": 0, "magnetic_order": "none"}, "notes_on_the_results": {"notes": ["Charges from +2 to 0 were calculated, in a supercell of 48 atoms whose images lie 9.6 Å apart. There, at one mean-value k-point, away from Γ, VASP relaxed seven defect structures with PBEsol, and then, with r²SCAN, the best at each charge that the defect held. A relaxation stops, often at its first step in the second functional, once it is predicted to gain under 4 meV more in the first or 8 meV in the second, and that gain is counted. One that runs out of steps may have up to 50 meV left. The size correction (after Kumagai and Oba) uses a static permittivity of 13.5 to 17.0 by axis. Of two sites it is on the one that is lowest at a charge of +2, by 0.93 eV in PBEsol. Its other charges were started only there, and on another site its levels may differ.", "VASP then ran DD-RSH-CAM on two of the defect's structures and on the perfect cell, with the atoms held. Those are the states that were stable in r²SCAN or might become so, and the hybrid hasn't tested any other charge. The valence-band top is the perfect cell's highest level, moved by r²SCAN's step from its k-point to the true top, and the gap of 2.5 eV is DD-RSH-CAM's by our DFT code. These values leave out spin–orbit coupling, which narrows the ground state's gap by 0.02 eV. DD-RSH-CAM's share of exact exchange falls from 100% at short range to 13% at long range, which is the inverse of the crystal's electronic permittivity, and is half way between at 0.4 Å. Where a band edge is made of d levels whose shell isn't full, DD-RSH-CAM's gap can be far too wide: by 1 to 3 eV in the monoxides from MnO to NiO (Liu et al., 2020, J. Phys.: Condens. Matter 32, 015502). In our tests it is 0.7 eV too wide in TiO₂, whose shell is empty, and in LiCoO₂, whose cobalt has no moment, it is 6.5 eV where HSE06 gives 4.2.", "As the Fermi level rises through the gap, the defect's charge goes from +1 to 0. (+1/0) lies 0.70 eV above the valence-band top and 1.79 eV below the conduction-band bottom. No negative state was found to be stable in the gap.", "Counting from the valence-band top, the study from r²SCAN's energies, in HSE06's gap of 2.1 eV, has (+1/0) at 0.35 eV. That puts (+1/0) 1.72 eV below HSE06's conduction-band bottom.", "At a charge of +1, with one unpaired electron and 81% of the atoms' spin on two Pt and two S, its 2 nearest Pt (at first 2.34 Å away) move about 0.05 Å inwards. At a charge of 0, its 2 nearest Pt (at first 2.34 Å away) move about 0.1 Å inwards.", "No run was made at a negative charge, since the search stops where PBEsol shows no level of the defect's own for more electrons, so such a state isn't ruled out.", "Another form of this crystal is 4 meV per atom lower, so this one may be unstable to a distortion that this supercell can't hold."]}, "run_times": {"this_property": ["Our DFT code, r²SCAN DFPT permittivity and Born charges with their ground state (24 atoms, 36 k-points, further k-points of its own for the field's response): 2.9 min on 16 vCPUs (Intel Xeon).", "Our DFT code, RPA@r²SCAN dielectric matrix at one q-point with its ground state (24 atoms, 2 k-points, 2,400 empty bands, 100 eV screening cutoff): 2.2 min on 16 vCPUs (AMD EPYC).", "Our DFT code, DD-RSH-CAM single point (24 atoms, 32 k-points): 2.4 min on 32 vCPUs (AMD EPYC).", "Our DFT code, DD-RSH-CAM's screened stand-in single point with band energies (24 atoms, 32 k-points, bands at 3 k-points): 3.5 min on 32 vCPUs (AMD EPYC).", "Our DFT code, r²SCAN single point (24 atoms, 16 k-points): 16 s on 4 vCPUs (AMD EPYC).", "Our DFT code, HSE06 single point with band energies (24 atoms, 32 k-points, bands at 3 k-points): 3.0 min on 32 vCPUs (AMD EPYC).", "Our DFT code, r²SCAN single point with band energies (24 atoms, 75 k-points, bands at 4 k-points): 16 s on 16 vCPUs (AMD EPYC).", "Our DFT code, r²SCAN DFPT Γ-point phonons, permittivity and Born charges with their ground state (24 atoms, 36 k-points, further k-points of its own for the field's response): 3.7 min on 16 vCPUs (AMD EPYC).", "pydefect, finite-size charge corrections, 6 runs: 3 to 4 s each on 4 vCPUs (AMD EPYC), summing to 21 s.", "Its runs, timed or not, include those on the perfect crystal, and the semilocal search for the defect's structures."]}}